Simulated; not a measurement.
{"material": "amorphous Al₆₄Hf₃₆ oxide", "family": "amorphous high-κ oxides", "design": {"base": "Al", "second": "Hf", "second_percent": 36, "third": null, "third_percent": 0, "fourth": null, "fourth_percent": 0, "nitrogen": 0}, "nominal_atomic_percent": {"Al": 23.88, "Hf": 13.43, "O": 62.69}, "method": "One cell of this glass, which learned potentials quenched from the melt and DFT then relaxed. One cell's values scatter about the glass's. Springs kept the hot anions from pairing. So fast a quench leaves more disorder than a real glass has, and the composition may really crystallise or unmix. VASP then calculated the cells in r²SCAN+rVV10 at one k-point, without spin. A cell counts as relaxed if no force is over 0.15 eV/Å. A learned potential proposes how the ions follow a strain or a field, and directions in which it slides are pinned. That can leave one cell's modulus a fifth too high. The moduli are Voigt's averages, an upper bound. Neighbours are counted within 1.32 times the cation's usual distance to its three nearest anions, and their means are over the cations. The mean bond length averages each kind of bond's median. The formation energy is from the elements' crystals and molecules, whose runs had their own cutoff and k-meshes, with no correction. The electrons' responses are plain r²SCAN's. The spectrum is of independent electrons on a finer mesh, with the empty bands raised by HSE06's shift. Tauc's line is fitted where α is 30,000 to 200,000 per cm, and no gap is given where it ends well below the cells' lowest transitions. The index is at 633 nm, from ε∞ in a finite field, with that spectrum's dispersion.", "check_against_measurements": {"summary": "Against measurements on dense films and bulk glasses of oxides and oxynitrides, this method's mean error, and its root-mean-square error in a change, were: density 1% low and 5% (45 cases); Young's modulus 18% low and 21% (29 cases); index 1% high and 3% (34 cases); dielectric constant κ 3% low and 37% (76 cases); Tauc gap 13% low and 23% (31 cases, and 1 with no value). Over amorphous materials of all sorts, they were 1% high and 2% for 50 bond lengths, and 1% high and 13% for 53 coordination numbers. No formation energy or thermal conductivity was compared.", "properties": {"density": {"bar": "met", "least_change_taken_as_resolved": "12%"}, "Young's modulus": {"bar": "missed, with an error in a change of 21% (23% among films), against a bar of 11% and 64% for predicting no change", "least_change_taken_as_resolved": "26%"}, "refractive index": {"bar": "missed, with an error in a change of 4.1% among films, against a bar of 3.5% and 19% for predicting no change", "least_change_taken_as_resolved": "7%"}, "dielectric constant κ": {"bar": "missed, with an error in a change of 37% (45% among films), against a bar of 15% and 90% for predicting no change", "least_change_taken_as_resolved": "57%"}, "Tauc gap": {"bar": "missed, with an error in a change of 23%, against a bar of 9% and 39% for predicting no change", "least_change_taken_as_resolved": "26%"}, "mean bond length": {"bar": "missed, with an error in a change of 2.7% among films, against a bar of 2% and 22% for predicting no change", "least_change_taken_as_resolved": "4%"}, "mean coordination number": {"bar": "missed, with an error in a change of 13% (15% among films), against a bar of 10% and 69% for predicting no change", "least_change_taken_as_resolved": "17%"}}}, "atoms_in_the_cell": {"Al": 24, "Hf": 14, "O": 64}, "density_g_per_cm3": 5.95, "youngs_modulus_gpa": 153.316, "mean_coordination": 5.184, "mean_bond_length_angstrom": 1.939, "formation_energy_ev_per_atom": -3.433, "static_dielectric_constant": 11.288, "refractive_index": 1.851, "tauc_gap_ev": 6.019, "bulk_modulus_gpa": 113.231, "shear_modulus_gpa": 60.155, "electronic_dielectric_constant": 3.355, "hse06_gap_between_levels_at_gamma_ev": 5.6, "failures": [], "structure_from_the_learned_potential": {"cubic_cell_side_angstrom": 10.54, "positions_angstrom": {"Al": [[0.296, 7.5, 3.443], [5.418, 9.855, 1.563], [7.527, 7.767, 0.2], [3.696, 1.056, 9.986], [8.787, 2.848, 3.135], [4.431, 8.276, 4.25], [6.928, 4.485, 6.524], [9.251, 3.135, 8.035], [10.529, 8.089, 7.486], [5.683, 5.563, 3.657], [3.851, 1.397, 6.832], [6.28, 5.554, 9.705], [3.29, 7.62, 7.068], [7.852, 6.806, 7.635], [0.488, 1.555, 0.582], [3.185, 2.5, 4.097], [9.948, 5.905, 9.808], [5.964, 2.684, 8.903], [9.647, 8.772, 1.11], [1.656, 8.044, 9.982], [0.719, 1.647, 3.418], [2.678, 3.618, 10.336], [8.168, 5.183, 1.858], [4.301, 4.33, 6.481]], "Hf": [[4.932, 8.408, 9.444], [0.699, 0.361, 8.333], [4.003, 6.226, 1.329], [7.821, 0.531, 9.496], [6.148, 0.876, 4.141], [5.671, 2.791, 1.413], [6.478, 9.549, 6.776], [0.729, 4.442, 1.925], [8.03, 7.719, 4.562], [9.11, 1.04, 5.658], [2.419, 9.584, 1.942], [1.52, 5.282, 7.843], [9.701, 4.798, 5.254], [1.627, 9.932, 5.309]], "O": [[2.636, 4.922, 0.99], [7.174, 6.001, 0.631], [1.467, 7.28, 7.013], [7.508, 3.474, 2.022], [10.223, 4.422, 8.69], [1.557, 8.761, 3.56], [3.015, 8.366, 8.79], [9.412, 4.606, 3.218], [5.047, 8.137, 7.395], [10.023, 2.655, 4.57], [7.927, 5.918, 5.872], [1.068, 6.224, 2.627], [4.332, 9.549, 2.981], [1.794, 3.193, 3.261], [6.185, 9.924, 8.818], [1.078, 3.164, 0.308], [5.635, 3.449, 7.291], [7.082, 5.282, 8.136], [0.019, 9.67, 6.584], [1.445, 0.756, 1.884], [1.949, 0.892, 9.781], [4.721, 6.385, 9.983], [8.225, 9.562, 0.381], [10.023, 2.152, 2.077], [9.888, 0.943, 9.886], [6.232, 1.487, 10.368], [5.944, 8.355, 0.878], [6.921, 7.469, 9.112], [5.143, 4.683, 2.208], [5.724, 3.93, 10.141], [8.016, 0.325, 7.412], [0.829, 4.606, 6.135], [0.449, 8.993, 8.942], [6.352, 0.634, 2.181], [9.63, 4.952, 0.785], [6.051, 8.282, 4.868], [4.382, 6.778, 3.339], [10.482, 0.266, 4.368], [2.383, 0.926, 4.28], [4.777, 2.278, 3.384], [7.81, 2.537, 8.845], [2.994, 7.904, 0.829], [7.662, 10.163, 4.917], [9.272, 7.346, 0.179], [5.15, 0.496, 5.929], [10.218, 1.797, 7.308], [2.739, 3.931, 8.642], [1.141, 6.375, 9.657], [8.021, 8.25, 6.619], [9.984, 6.929, 4.884], [7.649, 2.099, 4.356], [0.815, 8.941, 0.87], [2.349, 0.436, 6.987], [4.116, 10.165, 0.376], [9.333, 8.306, 2.826], [9.53, 6.784, 8.138], [3.779, 2.434, 0.53], [7.306, 6.224, 3.275], [3.485, 2.88, 5.824], [5.573, 4.834, 5.258], [8.477, 3.564, 6.454], [4.456, 1.567, 8.481], [3.473, 5.798, 6.947], [3.251, 8.596, 5.521]]}}, "structure_relaxed_by_dft": {"cubic_cell_side_angstrom": 10.519, "positions_angstrom": {"Al": [[0.313, 7.469, 3.441], [5.424, 9.84, 1.559], [7.511, 7.746, 0.199], [3.69, 1.052, 9.975], [8.77, 2.842, 3.13], [4.43, 8.266, 4.251], [6.903, 4.473, 6.509], [9.232, 3.124, 8.018], [10.461, 8.08, 7.438], [5.661, 5.553, 3.654], [3.848, 1.384, 6.823], [6.261, 5.54, 9.686], [3.274, 7.621, 7.053], [7.834, 6.784, 7.619], [0.499, 1.544, 0.566], [3.178, 2.498, 4.096], [9.928, 5.892, 9.79], [5.951, 2.673, 8.889], [9.627, 8.763, 1.108], [1.642, 8.038, 9.955], [0.724, 1.644, 3.408], [2.678, 3.616, 10.29], [8.149, 5.175, 1.857], [4.271, 4.318, 6.499]], "Hf": [[4.909, 8.386, 9.438], [0.695, 0.354, 8.312], [3.984, 6.217, 1.334], [7.794, 0.527, 9.475], [6.137, 0.864, 4.133], [5.659, 2.778, 1.418], [6.464, 9.52, 6.768], [0.734, 4.418, 1.9], [8.022, 7.712, 4.55], [9.099, 1.03, 5.647], [2.427, 9.572, 1.944], [1.509, 5.299, 7.82], [9.676, 4.781, 5.244], [1.622, 9.91, 5.3]], "O": [[2.626, 4.907, 0.972], [7.156, 5.986, 0.63], [1.446, 7.288, 6.983], [7.491, 3.467, 2.021], [10.207, 4.411, 8.669], [1.565, 8.734, 3.557], [2.996, 8.36, 8.764], [9.386, 4.603, 3.214], [5.034, 8.113, 7.387], [10.009, 2.651, 4.561], [7.902, 5.908, 5.861], [1.092, 6.209, 2.609], [4.35, 9.545, 2.993], [1.792, 3.191, 3.253], [6.176, 9.893, 8.81], [1.078, 3.156, 0.279], [5.62, 3.435, 7.281], [7.066, 5.261, 8.122], [10.516, 9.671, 6.555], [1.449, 0.761, 1.877], [1.945, 0.88, 9.767], [4.701, 6.366, 9.962], [8.197, 9.541, 0.387], [10.015, 2.164, 2.064], [9.866, 0.931, 9.864], [6.212, 1.475, 10.353], [5.927, 8.327, 0.885], [6.905, 7.448, 9.088], [5.118, 4.672, 2.207], [5.709, 3.919, 10.125], [7.989, 0.33, 7.388], [0.834, 4.602, 6.113], [0.427, 8.965, 8.907], [6.358, 0.641, 2.176], [9.609, 4.942, 0.78], [6.046, 8.249, 4.885], [4.369, 6.773, 3.34], [10.468, 0.27, 4.343], [2.39, 0.917, 4.264], [4.771, 2.266, 3.38], [7.794, 2.523, 8.826], [2.989, 7.903, 0.814], [7.652, 10.123, 4.893], [9.255, 7.336, 0.177], [5.148, 0.488, 5.926], [10.202, 1.795, 7.287], [2.754, 3.938, 8.594], [1.142, 6.362, 9.64], [8.044, 8.24, 6.62], [9.971, 6.913, 4.884], [7.636, 2.091, 4.347], [0.816, 8.943, 0.861], [2.347, 0.428, 6.976], [4.11, 10.147, 0.391], [9.322, 8.28, 2.823], [9.514, 6.751, 8.124], [3.766, 2.434, 0.533], [7.284, 6.214, 3.268], [3.472, 2.865, 5.826], [5.546, 4.823, 5.257], [8.452, 3.547, 6.439], [4.447, 1.557, 8.471], [3.46, 5.808, 6.928], [3.254, 8.595, 5.513]]}}, "run_times": ["melt and quench on the learned potential PET-MAD-S 1.6, 6 runs (99 to 102 atoms): 6,459 to 9,044 s each on 4 vCPUs (AMD EPYC).", "r²SCAN+rVV10 relaxation in VASP, 6 runs (99 to 102 atoms): 198 to 369 s each on 16 vCPUs (AMD EPYC, Intel Xeon).", "r²SCAN response to a field in VASP, 4 runs (99 to 102 atoms): 593 to 1,551 s each on 16 vCPUs (AMD EPYC, Intel Xeon).", "r²SCAN+rVV10 force constants in VASP, 4 runs (99 to 102 atoms): 431 to 593 s each on 16 vCPUs (AMD EPYC, Intel Xeon).", "r²SCAN+rVV10 elastic constants in VASP, 6 runs (99 to 102 atoms): 603 to 1,334 s each on 16 vCPUs (AMD EPYC, Intel Xeon).", "HSE06 levels in VASP, 4 runs (99 to 102 atoms): 114 to 205 s each on 16 vCPUs (AMD EPYC).", "r²SCAN optical spectrum in VASP, 4 runs (99 to 102 atoms): 380 to 662 s each on 16 vCPUs (AMD EPYC, Intel Xeon)."]}